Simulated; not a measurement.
{"formula": "Sc3Cu2Zn", "space_group": "P-3m1", "property": "Bader charges", "method": {"name": "r²SCAN, with Bader's analysis of the density", "program": "our DFT code", "known_error": "In our tests on over 100 crystals, our DFT code's and VASP's mean charges of an element differed by 0.01 e in the median, and by about 0.3 e at most, in perchlorates, where our DFT code's match a calculation with all the electrons."}, "notes": ["A Bader charge is not an oxidation state: in a salt it's usually smaller, and in an alloy it also counts how the atoms share the space.", "Our own script averages the atoms' charges, and gives any maximum of the density on a bond between two like atoms of a non-metal or metalloid to those atoms.", "Electrons between the atoms, as in an electride, count as an atom's unless the density has a maximum there."], "structure": {"cell": {"a": 4.62, "c": 11.337}, "sites": [["Sc", "2c", 0, 0, 0.245], ["Sc", "2d", "1/3", "2/3", 0.0788], ["Sc", "2d", "1/3", "2/3", 0.5828], ["Cu", "1a", 0, 0, 0], ["Cu", "1b", 0, 0, 0.5], ["Cu", "2d", "1/3", "2/3", 0.8284], ["Zn", "2d", "1/3", "2/3", 0.3295]], "relaxed_in": "r²SCAN", "starting_structure": "a calculated one from the Alexandria database"}, "values": {"mean_charges_e": {"Sc": 1.48, "Cu": -1.53, "Zn": -1.39}, "mean_basin_volumes_Å3": {"Sc": 11.8, "Cu": 23.0, "Zn": 23.3}}, "ground_state": {"method": "r²SCAN", "program": "our DFT code", "energy_above_hull_meV_per_atom": 7, "magnetic_order": "none"}, "run_times": {"this_property": ["Our DFT code, r²SCAN single point with Bader charges (12 atoms, 540 k-points): 43 s on 4 vCPUs (Intel Xeon)."]}}